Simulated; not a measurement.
{"material": "Er₅Si₃ on GaN(0001)", "family": "contacts to nitride semiconductors", "design": {"semiconductor": "GaN", "face": "(0001)", "contact": "Er5Si3"}, "name": "Er₅Si₃ on GaN(0001)", "semiconductor": "GaN", "semiconductor_face": "(0001)", "contact": "Er5Si3", "contact_structure": "Mn₅Si₃ type", "contact_space_group": "P6_3/mcm", "spin": "none, so any magnetic order is left out", "terminating_element": null, "segregated_element": null, "method": "Periodic cells of alternating semiconductor and contact, each with two interfaces and its own orientation of the contact, which takes the strain. The learned potential PET-MAD chose each cell's endings and arrangement. Our DFT code then relaxed all but the semiconductor's middle in r²SCAN (PAW, 480 eV). That build's own runs of the bulk crystals set its energies and levels against tables of the crystals' lattices, energies of formation and HSE06 band edges. A barrier joins r²SCAN's Fermi level to the bulk's HSE06 band edges through the electrostatic potential in that middle, with spin–orbit coupling in the valence edge. It is the named face's, and the interface energy is the mean of that face's and the opposite one's. The interface energy is against the bulk semiconductor and the strained contact, whose strain energy is the learned potential's, at the chemical potentials given, which are in the middle of any range that is left free, and against the pure element for any added atoms. That with no reservoir has each cell at the potentials that favour it least, of those that the two crystals allow. A relaxation has settled once its forces are under 0.12 eV/Å and the next step promises under 0.03 eV, or once they are under 0.35 eV/Å and two steps have gained under 0.03 eV.", "check_against_measurements": {"summary": "This method failed its comparison with measurements on such contacts. Against published electron barriers of 13 contacts on GaN and AlN, it was 1.16 eV off (root mean square), though studies of n-type and p-type layers differ by more than that among themselves. Within one study, the difference between two contacts was 1.00 eV off, which is worse than the 0.42 eV of predicting none. AlGaN₂, BN, most compounds and interface energies are unchecked. That comparison came before the search was made to favour stoichiometric faces, and a rerun of most of its cases was still worse than predicting none. The calculated gaps of GaN and AlN are 3.15 and 5.61 eV, against a measured 3.43 (Liu et al., MRS Proceedings) and 6.02 (Physical Review B 82, 075208, 2010). So these values are this method's, and aren't known to be a real contact's.", "properties": {}}, "notes": ["on this polar face the barrier is rough, as the potential's slope in the semiconductor's middle is followed in a straight line to the face", "the 4f electrons of Er are held in the core, as for a trivalent atom", "every interface is clean and at 0 K; the search lets the outer 3 to 4 Å of each crystal mix, which for a reactive metal can take up most or all of the contact, as that may be only 11 Å thick", "the search is short and can miss the lowest arrangement, and the barriers have no image lowering or band bending", "the k-mesh is shifted to leave out the zone's centre, so states at a band's very edge aren't sampled; a negative barrier means that the Fermi level lies in the band, and its size is rough", "VASP supplied the band edges' small steps from the k-mesh to the true extrema, and the spin–orbit shift", "the learned potential was given Y in place of Er", "the search could add or remove outer atoms, so the element that meets the contact needn't be the one that usually ends this face"], "caution": "Some of these results are doubtful; see the notes after them.", "electron_barrier_eV": 1.26, "hole_barrier_eV": 1.9, "hse06_band_gap_eV": 3.15, "interface_energy_J_per_m2": -0.01, "interface_energy_with_no_reservoir_J_per_m2": 0.69, "values_are": "means over the cells", "cells_without_a_result": 0, "barrier_standard_error_eV": 0.27, "barrier_standard_error_is": "from the 0.27 eV by which such a contact's cells usually scatter", "chemical_potentials_against_the_elements_eV": {"Ga": -0.65, "N": -0.65, "Er": -0.62, "Si": -1.04}, "cells": [{"contact_face": "(0001)", "contact_strains_percent": [1.3, 1.3], "area_angstrom2": 61.6, "formula": "Er28Ga56N64Si17", "electron_barrier_eV": 1.26, "hole_barrier_eV": 1.9, "interface_energy_J_per_m2": -0.01, "rough_electron_barrier_at_the_opposite_face_eV": -0.03, "depth_of_the_deepest_atom_whose_bonding_differs_from_the_bulks_angstrom": 5.2, "k_mesh": [4, 4, 1], "largest_force_eV_per_angstrom": 0.164, "relaxation_settled": false, "thickest_mixed_layer_angstrom": 2.3, "contact_atoms": 45, "contact_atoms_over_3.6_angstrom_from_the_semiconductors": 23, "structure_from_the_learned_potential": {"lattice_angstrom": [[-1.594, 8.284, 0.0], [-6.377, -5.523, 0.0], [0.018, 4.654, 40.332]], "species": ["Er", "Si", "Si", "Si", "Er", "Er", "Er", "Si", "Si", "Si", "N", "Er", "Er", "Er", "Er", "N", "N", "N", "N", "N", "N", "N", "Ga", "Ga", "Ga", "Ga", "Ga", "Ga", "Ga", "N", "N", "N", "N", "N", "N", "N", "Ga", "Ga", "Ga", "Ga", "Ga", "Ga", "Ga", "N", "N", "N", "N", "N", "N", "N", "Ga", "Ga", "Ga", "Ga", "Ga", "Ga", "Ga", "N", "N", "N", "N", "N", "N", "N", "Ga", "Ga", "Ga", "Ga", "Ga", "Ga", "Ga", "N", "N", "N", "N", "N", "N", "N", "Ga", "Ga", "Ga", "Ga", "Ga", "Ga", "Ga", "N", "N", "N", "N", "N", "N", "N", "Ga", "Ga", "Ga", "Ga", "Ga", "Ga", "Ga", "N", "N", "N", "N", "N", "N", "N", "Ga", "Ga", "Ga", "Ga", "Ga", "Ga", "Ga", "Ga", "Ga", "N", "N", "Ga", "N", "N", "N", "Ga", "N", "Ga", "Ga", "N", "Ga", "Er", "N", "N", "Si", "Er", "N", "N", "Si", "Er", "Er", "N", "N", "Er", "N", "Er", "Er", "Er", "Si", "Si", "Si", "Er", "Er", "Er", "Si", "Er", "Er", "Si", "Si", "Er", "Er", "Er", "Si", "Er", "Er", "Si", "Si", "Er", "Er"], "cartesian_positions_angstrom": [[-2.518, -2.261, -17.039], [-0.604, 0.033, -17.087], [-5.505, -1.043, -16.541], [-4.022, 3.334, -16.264], [-3.152, 0.599, -15.587], [-5.187, -3.79, -15.55], [-1.353, 6.17, -15.015], [-5.228, 2.231, -14.473], [-1.229, 2.971, -14.411], [-2.522, -1.745, -14.035], [-6.224, -3.33, -13.53], [-3.178, 4.087, -12.548], [-5.398, -1.28, -12.738], [-1.74, 0.816, -12.382], [-6.439, 3.706, -12.278], [-0.024, 0.044, -10.85], [-1.692, 2.738, -10.84], [-4.793, -2.727, -10.785], [-4.803, 2.856, -10.785], [-6.291, -0.089, -10.793], [-3.149, 0.022, -10.727], [-3.147, 5.441, -10.682], [-1.574, -1.011, -10.072], [-6.358, 1.739, -10.124], [-1.517, 4.582, -10.057], [-3.27, 1.871, -10.019], [-6.438, -3.59, -10.018], [-4.774, 4.664, -9.963], [-4.695, -0.89, -9.967], [-6.378, 1.831, -8.175], [-1.578, -0.928, -8.13], [-1.57, 4.59, -8.115], [-6.388, -3.67, -8.114], [-3.204, 1.85, -8.097], [-4.795, 4.615, -8.062], [-4.761, -0.92, -8.066], [-1.586, 8.278, -7.483], [-3.167, 5.52, -7.453], [-4.803, 2.758, -7.453], [-6.371, 0.004, -7.452], [-3.159, 0.005, -7.445], [-1.608, 2.767, -7.44], [-4.792, -2.756, -7.422], [-4.788, -2.761, -5.498], [-6.375, 0.005, -5.516], [-3.179, 0.001, -5.51], [-4.789, 2.759, -5.517], [0.005, 0.0, -5.537], [-1.596, 2.761, -5.509], [-3.182, 5.522, -5.515], [-6.38, -3.686, -4.86], [-1.59, 4.604, -4.859], [-4.779, -0.915, -4.86], [-6.379, 1.843, -4.86], [-1.586, -0.92, -4.863], [-3.191, 1.842, -4.86], [-4.779, 4.602, -4.862], [-6.377, -3.682, -2.917], [-1.594, 4.602, -2.917], [-4.783, -0.92, -2.917], [-6.377, 1.841, -2.917], [-1.594, -0.92, -2.917], [-3.188, 1.841, -2.917], [-4.783, 4.602, -2.917], [-4.783, -2.761, -2.277], [-6.377, 0.0, -2.277], [-3.188, 0.0, -2.277], [-4.783, 2.761, -2.277], [0.0, 0.0, -2.277], [-1.594, 2.761, -2.277], [-3.188, 5.522, -2.277], [-4.783, -2.761, -0.32], [-6.377, 0.0, -0.32], [-3.188, 0.0, -0.32], [-4.783, 2.761, -0.32], [0.0, 0.0, -0.32], [-1.594, 2.761, -0.32], [-3.188, 5.522, -0.32], [-6.377, -3.682, 0.32], [-1.594, 4.602, 0.32], [-4.783, -0.92, 0.32], [-6.377, 1.841, 0.32], [-1.594, -0.92, 0.32], [-3.188, 1.841, 0.32], [-4.783, 4.602, 0.32], [-6.377, -3.682, 2.277], [-1.594, 4.602, 2.277], [-4.783, -0.92, 2.277], [-6.377, 1.841, 2.277], [-1.594, -0.92, 2.277], [-3.188, 1.841, 2.277], [-4.783, 4.602, 2.277], [-4.783, -2.761, 2.917], [-6.377, 0.0, 2.917], [-3.188, 0.0, 2.917], [-4.783, 2.761, 2.917], [0.0, 0.0, 2.917], [-1.594, 2.761, 2.917], [-3.188, 5.522, 2.917], [-4.778, -2.827, 4.804], [-6.384, 0.004, 4.868], [-3.198, 0.026, 4.863], [-4.793, 2.755, 4.926], [0.004, -0.005, 4.888], [-1.611, 2.79, 4.912], [-3.169, 5.525, 4.911], [-6.398, -3.679, 5.484], [-1.561, 4.623, 5.606], [-4.786, -0.93, 5.448], [-6.39, 1.811, 5.549], [-1.612, -0.895, 5.482], [-3.19, 1.85, 5.563], [-4.772, 4.611, 5.505], [-4.917, -2.125, 7.438], [-4.864, 2.826, 8.039], [-1.605, -0.802, 7.411], [-4.814, 4.76, 7.54], [-1.535, 2.846, 8.403], [-6.411, 1.815, 7.55], [-6.351, -3.531, 7.479], [-3.247, 1.901, 7.556], [-1.588, 8.427, 8.058], [-1.525, 4.699, 7.638], [-3.126, 5.685, 8.101], [-3.088, 0.142, 8.374], [-4.746, -0.948, 9.027], [-6.426, 0.1, 8.628], [-3.905, -3.113, 9.86], [-3.481, 6.118, 10.084], [-0.132, 0.143, 10.088], [-1.817, -0.401, 10.299], [-3.227, 2.234, 10.758], [-6.648, 0.475, 10.583], [-5.203, 2.927, 10.054], [-6.62, 2.206, 10.828], [-2.145, 5.58, 11.831], [-4.877, -0.637, 11.642], [-2.517, 0.204, 11.778], [-4.758, -2.854, 11.89], [-0.413, 1.817, 11.832], [-2.171, 3.388, 12.341], [-5.472, 3.801, 13.272], [-2.617, 0.341, 14.067], [-1.663, 3.802, 14.531], [-5.49, 0.535, 14.314], [-3.685, 5.768, 14.598], [-6.441, -4.037, 14.747], [-1.402, 7.132, 15.767], [-4.682, -1.983, 15.789], [-1.111, 1.845, 17.547], [-6.252, 3.683, 17.699], [-3.539, 4.685, 17.549], [-4.626, 1.28, 17.225], [-2.503, -0.682, 17.631], [-6.961, -0.751, 17.532], [-1.372, 7.155, 19.199], [-4.782, -1.94, 19.168], [-1.561, 3.982, 20.533], [-3.755, 5.897, 20.52], [-5.062, 3.261, 20.777], [-2.772, 0.503, 20.519], [-6.399, -4.015, 20.635], [-5.738, 0.316, 21.255], [-1.493, 7.625, 22.709], [-4.373, -2.082, 22.564]]}, "structure_relaxed_in_r2scan": {"lattice_angstrom": [[-1.594, 8.284, 0.0], [-6.377, -5.523, 0.0], [0.2, 4.723, 38.952]], "species": ["Er", "Si", "Si", "Si", "Er", "Er", "Er", "Si", "Si", "Si", "N", "Er", "Er", "Er", "Er", "N", "N", "N", "N", "N", "N", "N", "Ga", "Ga", "Ga", "Ga", "Ga", "Ga", "Ga", "N", "N", "N", "N", "N", "N", "N", "Ga", "Ga", "Ga", "Ga", "Ga", "Ga", "Ga", "N", "N", "N", "N", "N", "N", "N", "Ga", "Ga", "Ga", "Ga", "Ga", "Ga", "Ga", "N", "N", "N", "N", "N", "N", "N", "Ga", "Ga", "Ga", "Ga", "Ga", "Ga", "Ga", "N", "N", "N", "N", "N", "N", "N", "Ga", "Ga", "Ga", "Ga", "Ga", "Ga", "Ga", "N", "N", "N", "N", "N", "N", "N", "Ga", "Ga", "Ga", "Ga", "Ga", "Ga", "Ga", "N", "N", "N", "N", "N", "N", "N", "Ga", "Ga", "Ga", "Ga", "Ga", "Ga", "Ga", "Ga", "Ga", "N", "N", "Ga", "N", "N", "N", "Ga", "N", "Ga", "Ga", "N", "Ga", "Er", "N", "N", "Si", "Er", "N", "N", "Si", "Er", "Er", "N", "N", "Er", "N", "Er", "Er", "Er", "Si", "Si", "Si", "Er", "Er", "Er", "Si", "Er", "Er", "Si", "Si", "Er", "Er", "Er", "Si", "Er", "Er", "Si", "Si", "Er", "Er"], "cartesian_positions_angstrom": [[-1.238, -3.127, -16.012], [-0.787, -0.252, -15.276], [-6.305, -0.991, -15.694], [-4.172, 2.642, -16.148], [-3.645, -0.212, -15.665], [-4.795, -3.548, -15.341], [-1.149, 6.269, -13.116], [-4.885, 1.861, -13.967], [-0.976, 3.389, -13.947], [-2.549, -2.068, -13.779], [-6.075, -3.212, -13.362], [-3.26, 3.844, -12.418], [-4.966, -1.242, -12.654], [-1.772, 0.846, -12.705], [-6.379, 3.792, -12.237], [-0.012, -0.011, -10.949], [-1.712, 2.703, -10.788], [-4.794, -2.737, -10.661], [-4.802, 2.875, -10.69], [-6.324, -0.036, -10.843], [-3.194, -0.01, -10.792], [-3.112, 5.439, -10.681], [-1.602, -0.988, -10.163], [-6.35, 1.78, -10.108], [-1.516, 4.561, -10.066], [-3.267, 1.807, -10.038], [-6.472, -3.621, -10.067], [-4.754, 4.688, -9.931], [-4.739, -0.883, -9.946], [-6.387, 1.828, -8.151], [-1.587, -0.928, -8.167], [-1.562, 4.581, -8.104], [-6.395, -3.692, -8.126], [-3.21, 1.83, -8.089], [-4.782, 4.617, -8.023], [-4.778, -0.914, -8.047], [-1.603, 8.27, -7.492], [-3.157, 5.529, -7.465], [-4.798, 2.753, -7.457], [-6.382, 0.005, -7.436], [-3.157, -0.007, -7.45], [-1.61, 2.75, -7.456], [-4.804, -2.769, -7.437], [-4.793, -2.764, -5.5], [-6.376, 0.004, -5.5], [-3.179, -0.008, -5.508], [-4.79, 2.755, -5.511], [0.001, -0.003, -5.535], [-1.598, 2.756, -5.511], [-3.179, 5.523, -5.515], [-6.384, -3.689, -4.862], [-1.593, 4.598, -4.861], [-4.78, -0.921, -4.861], [-6.382, 1.844, -4.86], [-1.586, -0.924, -4.862], [-3.192, 1.836, -4.864], [-4.78, 4.602, -4.87], [-6.377, -3.682, -2.917], [-1.594, 4.602, -2.917], [-4.783, -0.92, -2.917], [-6.377, 1.841, -2.917], [-1.594, -0.92, -2.917], [-3.188, 1.841, -2.917], [-4.783, 4.602, -2.917], [-4.783, -2.761, -2.277], [-6.377, 0.0, -2.277], [-3.188, 0.0, -2.277], [-4.783, 2.761, -2.277], [0.0, 0.0, -2.277], [-1.594, 2.761, -2.277], [-3.188, 5.522, -2.277], [-4.783, -2.761, -0.32], [-6.377, 0.0, -0.32], [-3.188, 0.0, -0.32], [-4.783, 2.761, -0.32], [0.0, 0.0, -0.32], [-1.594, 2.761, -0.32], [-3.188, 5.522, -0.32], [-6.377, -3.682, 0.32], [-1.594, 4.602, 0.32], [-4.783, -0.92, 0.32], [-6.377, 1.841, 0.32], [-1.594, -0.92, 0.32], [-3.188, 1.841, 0.32], [-4.783, 4.602, 0.32], [-6.377, -3.682, 2.277], [-1.594, 4.602, 2.277], [-4.783, -0.92, 2.277], [-6.377, 1.841, 2.277], [-1.594, -0.92, 2.277], [-3.188, 1.841, 2.277], [-4.783, 4.602, 2.277], [-4.783, -2.761, 2.917], [-6.377, 0.0, 2.917], [-3.188, 0.0, 2.917], [-4.783, 2.761, 2.917], [0.0, 0.0, 2.917], [-1.594, 2.761, 2.917], [-3.188, 5.522, 2.917], [-4.776, -2.821, 4.796], [-6.379, 0.004, 4.859], [-3.194, 0.024, 4.848], [-4.791, 2.762, 4.903], [0.009, -0.0, 4.872], [-1.61, 2.789, 4.894], [-3.166, 5.521, 4.895], [-6.396, -3.674, 5.488], [-1.555, 4.622, 5.609], [-4.779, -0.928, 5.478], [-6.383, 1.814, 5.551], [-1.606, -0.896, 5.478], [-3.194, 1.849, 5.557], [-4.771, 4.615, 5.509], [-4.899, -2.166, 7.465], [-4.858, 2.829, 8.065], [-1.585, -0.799, 7.392], [-4.814, 4.766, 7.532], [-1.551, 2.829, 8.391], [-6.402, 1.821, 7.534], [-6.344, -3.538, 7.46], [-3.256, 1.894, 7.521], [-1.576, 8.423, 8.063], [-1.523, 4.696, 7.622], [-3.115, 5.691, 8.093], [-3.088, 0.125, 8.337], [-4.715, -0.989, 9.041], [-6.404, 0.095, 8.614], [-3.834, -3.098, 9.874], [-3.454, 6.121, 10.066], [-0.122, 0.137, 10.058], [-1.815, -0.398, 10.274], [-3.174, 2.235, 10.733], [-6.598, 0.518, 10.536], [-5.153, 2.959, 10.064], [-6.583, 2.247, 10.832], [-2.067, 5.581, 11.734], [-4.868, -0.643, 11.559], [-2.524, 0.223, 11.743], [-4.786, -2.836, 11.815], [-0.38, 1.808, 11.746], [-2.019, 3.42, 12.15], [-5.579, 3.789, 13.23], [-2.631, 0.324, 14.01], [-1.708, 3.769, 14.33], [-5.523, 0.567, 14.139], [-3.706, 5.761, 14.37], [-6.475, -4.065, 14.627], [-1.427, 7.07, 15.558], [-4.778, -1.917, 15.509], [-1.175, 1.852, 17.296], [-6.336, 3.679, 17.275], [-3.585, 4.596, 17.131], [-4.729, 1.225, 17.139], [-2.518, -0.716, 17.246], [-7.021, -0.777, 17.347], [-1.648, 7.154, 18.858], [-4.62, -2.061, 18.792], [-1.596, 3.899, 20.243], [-3.796, 5.922, 20.679], [-5.154, 3.257, 20.399], [-2.822, 0.57, 20.269], [-6.378, -3.994, 20.226], [-5.684, 0.36, 20.235], [-1.246, 6.852, 22.154], [-4.885, -1.96, 22.082]]}}], "notes_on_the_results": {"known_limit": "This design's search didn't favour stoichiometric faces.", "notes": ["in cell 1 one or more of the contact's atoms have at least four N neighbours, as in their nitride, which the mixed layer's thickness can miss; the barrier is that of this reacted interface", "in cell 1 the two interfaces together hold much more N than the semiconductor's formula gives, as the search could add and remove atoms; a real contact with less N to draw on could have another barrier", "the relaxation of cell 1 stopped before it had settled, so those values aren't a fully relaxed interface's", "in its cell the two crystals have mixed, so the interface isn't abrupt: the barrier there is that of the mixed layer found, and not of the contact's own crystal and face, and the interface energy includes the heat of that reaction, as far as this thin cell and short search let it go", "the search could add or remove atoms at the chemical potentials given, as if from a reservoir, and the interface energy includes what that gained; had the two crystals been their only source, with pure elements left over, the same cells would give 0.69 J/m², or less if those elements reacted in turn", "the bulk lattices, and any relaxation that isn't's, with its printed forces, are from older builds, which hold a lanthanide's 4f shell in the core by other PAW files: pslibrary's, with an added f projector"]}, "run_times": ["structure search with the learned potential PET-MAD (165 atoms): 732 s on 16 vCPUs (AMD EPYC).", "r²SCAN relaxation in our DFT code (165 atoms): 586 s on 16 vCPUs (AMD EPYC).", "r²SCAN single point of a contact's cell in our DFT code (165 atoms): 81 s on 32 vCPUs (AMD EPYC).", "r²SCAN single point of the bulk semiconductor in our DFT code (4 atoms): 3 s on 16 vCPUs (AMD EPYC).", "r²SCAN single points of the bulk references in our DFT code, 2 runs (4 to 16 atoms): 4 to 8 s each on 8 vCPUs (AMD EPYC).", "r²SCAN single points of the bulk references in our DFT code, 4 runs (2 to 4 atoms): 4 to 7 s each on 16 vCPUs (AMD EPYC, Intel Xeon)."]}